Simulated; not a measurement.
{"material": "amorphous Ga₂O₃", "defect": "B in place of Ga", "method": "These results are calculated by density functional theory, in the hybrid HSE06 unless a key names another functional. The film is modelled by 6 periodic cells, with no surface, which were chosen from 8 for a low energy and a wide gap. First the learned potential PET-MAD-S 1.6 quenched them from the melt at about 50 K/ps, with springs to keep hot anions from pairing. r²SCAN then aged each by keeping whichever of over 100 local disturbances lowered it, and r²SCAN+rVV10 relaxed it to zero stress. Plain r²SCAN then relaxed its atoms once more. Each site is a random Ga atom of a cell. The film only relaxes about the defect, and isn't melted or annealed with it, so an impurity that was there during growth may be bonded otherwise. Our plane-wave PAW DFT code relaxed each charge at fixed volume and spin, first in r²SCAN (500 eV) from distorted starts and from the neighbouring charges' structures, and then in HSE06 (450 eV) from the best of those, at the k-point (¼, ¼, ¼), with Γ too for the band edges. Spin–orbit coupling and zero-point motion are left out. Charged cells have Kumagai and Oba's correction, and vertical levels that of Gake et al., both in our own code, with the film's dielectric constants from perturbation theory in r²SCAN, at Γ in one to three of its cells.", "known_error": "In our tests, mostly on vacancies, H and main-group guests in oxides and nitrides, a site's thermodynamic level in HSE06 moved by 0.05 eV in VASP at the same structures (root mean square), by 0.2 in a cell four times as large, and by 0.2 with 60% more starts, which moved a mean of six sites by 0.1. Most hardly moved, and a few by 1 eV or more. Those starts moved HSE06's vertical levels by 0.4 eV, and formation energies in both HSE06 and r²SCAN by 0.2, apart from two sites in Si₃N₄. Where we compared them, HSE06's gaps of such cells lay from about 1.5 eV under measured ones (SiO₂ and AlN) to about 1 over (Nb₂O₅), so whether a level near an edge is in a real film's gap isn't settled.", "check_against_measurements": "In HSE06, eleven vertical levels in amorphous oxides were 0.9 eV from measured absorption, photoemission and detrapping energies (root mean square), which misses our bar of 0.6, though an absorption also has the attraction that these leave out. The error in a change was 1.2 eV, against 2.1 for predicting none. HSE06's thermodynamic levels in two silicate glasses failed against redox potentials in melts: under 80% of pairs were in order, and changes were worse than predicting none. A melt compensates each charge and these cells don't, and the errors follow the defect's charge, by about 1 eV for each unit.", "definitions": "A level is the Fermi level at which two relaxed charges are equal in energy, whatever barrier lies between them. A vertical level keeps the atoms of its first charge, and has no attraction between electron and hole. Each method's edges are its own highest filled and lowest empty levels of the same cell with nothing added. They can be tail states, and they and the film's own traps can lie on the miscoordinated atoms that a fast quench leaves. U is the level at which a charge gains an electron less that at which it loses one. It is given only at sites where every carrier is on or beside the defect, and the spin on the B changes in both steps with no bond between anions made or broken, so its mean needn't be the difference of the mean levels. A carrier counts as spread if under about half of it lies in a sphere of 15 atoms' volume. So small a cell can't hold a shallow, hydrogen-like state. A state with no unpaired electron is spin-restricted. Each method has its own state of each charge, which is the lowest that it found, except that one with a spread carrier has to be 0.7 eV lower to count, and one with a carrier trapped elsewhere 0.5 eV. Charges that weren't tried can be lower, as the film itself can trap further carriers. A bond is any contact within 0.45 Å of the covalent radii's sum that no third atom bridges at over 80°. Formation energies have the Fermi level at the method's own valence edge, and exchange atoms with α-rhombohedral B and α-Ga. They leave out what the glass itself gained, where undoing the defect shows a gain. If the B held all the change, its formal valence would be the charge plus 3. An atom's spin or share is that in its Voronoi cell.", "charges_tried": ["+1", "0", "−1"], "site": "3 of 6", "place_angstrom": [3.52, 6.32, 3.69], "bonds_of_the_Ga_that_was_there_in_r2scan": "O at 1.83, O at 1.88, O at 1.90, O at 1.95, O at 1.97 Å", "the_host_cells_atoms_by_number_of_bonds_in_r2scan": {"Ga": {"4": 22, "5": 18, "6": 2}, "O": {"2": 3, "3": 56, "4": 4}}, "structure_before_relaxing_made_from_the_r2scan_host": {"lattice_angstrom": [[10.806, -0.07, -0.035], [-0.07, 10.583, -0.112], [-0.035, -0.112, 10.745]], "positions_angstrom": {"Ga1": [9.25, 9.66, 7.67], "Ga2": [9.23, 6.94, 7.1], "Ga3": [9.33, 4.71, 9.43], "Ga4": [7.07, 9.95, 10.01], "Ga5": [5.19, 6.93, 9.35], "Ga6": [2.98, 9.05, 2.95], "Ga7": [4.7, 2.98, 5.58], "Ga8": [5.3, 7.41, 1.64], "Ga9": [4.58, 8.32, 5.96], "Ga10": [6.98, 2.64, 0.25], "Ga11": [6.96, 1.22, 7.16], "Ga12": [1.47, 4.55, 2.58], "Ga13": [0.19, 9.32, 2.29], "Ga14": [6.44, 6.15, 4.71], "Ga15": [2.56, 6.43, 0.53], "Ga16": [10.35, 1.29, 6.19], "Ga17": [8.07, 5.56, 0.99], "Ga18": [10.37, 1.89, 3.12], "Ga19": [6.03, 4.12, 8.46], "Ga20": [1.74, 10.31, -0.12], "Ga21": [2.32, 7.9, 8.3], "Ga22": [1.24, 3.4, 8.19], "Ga23": [3.61, 5.46, 6.91], "Ga24": [7.68, 8.98, 5.11], "Ga25": [8.5, 3.92, 6.48], "Ga26": [1.06, 5.81, 5.72], "Ga27": [9.66, 6.29, 3.71], "Ga28": [7.96, 0.65, 2.39], "Ga29": [4.7, 3.48, 2.39], "Ga30": [4.65, 10.1, 8.8], "Ga31": [5.39, 0.29, 4.36], "Ga32": [8.11, 8.37, 2.28], "Ga33": [7.47, 3.68, 3.42], "Ga34": [2.36, 1.11, 4.75], "Ga35": [1.15, 9.05, 5.66], "Ga36": [2.24, 0.47, 7.78], "Ga37": [9.81, 0.41, 0.25], "Ga38": [1.0, 3.13, 0.18], "Ga39": [4.85, 0.37, 1.41], "Ga40": [10.54, 7.56, 10.1], "Ga41": [3.93, 2.06, 10.05], "O42": [7.3, 3.02, 7.6], "O43": [4.03, 2.16, 1.29], "O44": [7.8, 7.31, 4.15], "O45": [8.97, 5.25, 7.72], "O46": [2.43, 10.4, 5.97], "O47": [5.88, 9.41, 5.22], "O48": [7.6, 4.71, 5.08], "O49": [1.52, 7.55, 6.65], "O50": [6.42, -0.01, 8.35], "O51": [4.71, 4.01, 7.12], "O52": [0.65, 1.14, 10.65], "O53": [0.64, 2.98, 2.08], "O54": [6.47, 5.82, 8.82], "O55": [2.88, 5.59, 5.24], "O56": [3.67, 0.01, 10.57], "O57": [6.49, 3.72, 1.75], "O58": [2.41, 3.07, 9.69], "O59": [0.94, 1.73, 7.51], "O60": [1.57, 7.26, 9.98], "O61": [0.52, 1.32, 4.57], "O62": [8.13, 8.39, 6.76], "O63": [10.63, 9.95, 6.46], "O64": [3.3, 4.61, 2.74], "O65": [6.13, 0.89, 2.8], "O66": [9.85, 7.72, 2.46], "O67": [3.65, 0.28, 3.68], "O68": [5.66, 8.67, 9.78], "O69": [8.1, 9.8, 3.56], "O70": [9.49, 6.14, 10.61], "O71": [8.54, 1.73, 0.84], "O72": [4.73, 9.13, 1.98], "O73": [5.32, 6.62, 6.1], "O74": [4.41, 6.54, 0.26], "O75": [7.93, 4.1, 10.45], "O76": [6.15, 0.88, 0.12], "O77": [3.61, 6.48, 8.43], "O78": [10.01, 7.96, 8.4], "O79": [10.68, 3.52, 9.43], "O80": [7.88, 9.71, 0.99], "O81": [1.64, 4.89, 7.27], "O82": [8.57, 0.55, 6.6], "O83": [5.33, 6.34, 3.2], "O84": [2.98, 2.71, 5.21], "O85": [10.66, 9.24, 0.26], "O86": [1.43, 5.0, 0.78], "O87": [1.9, 9.82, 1.63], "O88": [10.09, 0.29, 2.22], "O89": [3.86, 1.15, 8.33], "O90": [1.13, 9.03, 3.87], "O91": [0.55, 5.44, 3.86], "O92": [7.11, 7.12, 1.27], "O93": [5.56, 3.56, 4.05], "O94": [5.72, 1.45, 5.79], "O95": [3.53, 8.1, 4.49], "O96": [8.68, 5.05, 2.66], "O97": [2.68, 7.2, 2.23], "O98": [8.57, 2.17, 3.53], "O99": [9.99, 3.09, 6.06], "O100": [3.92, 8.87, 7.59], "O101": [8.78, 10.36, 9.31], "O102": [1.69, 9.66, 8.81], "O103": [5.48, 3.07, 9.85], "O104": [10.1, 6.5, 5.55], "B105": [3.52, 6.32, 3.69]}}, "gap_in_hse06_ev": 3.79, "gap_in_r2scan_ev": 2.62, "levels": [{"charges": "+1/0", "above_valence_edge_in_hse06_ev": 0.9, "below_conduction_edge_in_hse06_ev": 2.89, "above_valence_edge_in_r2scan_ev": 0.21, "notes_on_hse06": ["Here the spin changes on the atoms beside the B, and hardly on the B itself."]}, {"charges": "0/−1", "above_valence_edge_in_hse06_ev": null, "below_conduction_edge_in_hse06_ev": null, "notes_on_hse06": ["Here there is no value, as a carrier is spread over the cell at charge −1."]}], "vertical_levels": [{"from_charge": "+1", "to_charge": "0", "above_valence_edge_in_hse06_ev": 2.99, "below_conduction_edge_in_hse06_ev": 0.8}], "states_in_hse06": [{"charge": "+1", "unpaired_electrons": 1, "carriers": "on or beside the defect", "lowest_of_the_charges_tried_at_fermi_levels": "below 0.90 eV", "formation_energy_in_r2scan_ev": -1.03, "correction_included_in_hse06_ev": 0.08, "bonds_of_the_added_B": "O at 1.47, O at 1.47, O at 1.50, O at 1.52 Å", "atoms_with_most_spin": [{"atom": "O95", "spin": 0.71, "from_the_added_atom_angstrom": 2.7, "bonds": "Ga at 1.85, Ga at 1.97 Å"}, {"atom": "O55", "spin": 0.26, "from_the_added_atom_angstrom": 1.5, "bonds": "B at 1.52, Ga at 2.02, Ga at 2.07 Å"}], "other_minima": [{"uncorrected_energy_over_this_in_hse06_ev": 0.62, "unpaired_electrons": 1}], "unpaired_electrons_tried_in_either_method": [1], "starts": {"HSE06": 3, "r²SCAN": 15}, "largest_force_ev_per_angstrom": 0.035, "relaxed_positions_of_atoms_that_moved_over_0.15_angstrom": {"Ga6": [2.95, 8.88, 2.97], "Ga7": [4.92, 2.99, 5.6], "Ga9": [4.67, 8.28, 6.11], "Ga14": [6.26, 5.88, 4.6], "Ga16": [10.49, 1.39, 6.24], "Ga22": [1.35, 3.55, 8.1], "Ga23": [3.7, 5.56, 6.69], "Ga24": [7.6, 8.78, 5.02], "Ga26": [1.13, 6.0, 5.53], "Ga27": [9.52, 6.2, 3.75], "Ga29": [4.61, 3.33, 2.7], "Ga33": [7.65, 3.67, 3.35], "Ga34": [2.46, 1.13, 4.62], "O42": [7.23, 3.08, 7.49], "O44": [7.59, 7.16, 4.07], "O46": [2.52, 10.54, 5.95], "O48": [7.91, 4.75, 4.96], "O55": [3.01, 6.08, 4.81], "O57": [6.42, 3.52, 1.92], "O59": [1.15, 1.87, 7.46], "O61": [0.66, 1.5, 4.58], "O63": [10.75, 10.07, 6.49], "O67": [3.63, 0.08, 3.63], "O79": [10.78, 3.66, 9.35], "O81": [1.87, 4.85, 6.87], "O82": [8.71, 0.69, 6.71], "O83": [4.95, 6.39, 3.26], "O84": [3.57, 2.57, 4.45], "O87": [1.89, 9.39, 1.5], "O93": [5.69, 4.01, 4.24], "O95": [3.36, 8.27, 4.8], "O96": [8.73, 5.01, 2.52], "O97": [2.77, 6.97, 2.47], "O99": [10.12, 3.17, 6.25], "O104": [10.13, 6.64, 5.48], "B105": [3.52, 6.04, 3.37]}}, {"charge": "0", "unpaired_electrons": 0, "lowest_of_the_charges_tried_at_fermi_levels": "above 0.90 eV", "formation_energy_in_r2scan_ev": -0.82, "bonds_of_the_added_B": "O at 1.46, O at 1.48, O at 1.48, O at 1.50 Å", "unpaired_electrons_tried_in_either_method": [0], "starts": {"HSE06": 1, "r²SCAN": 14}, "largest_force_ev_per_angstrom": 0.027, "relaxed_positions_of_atoms_that_moved_over_0.15_angstrom": {"Ga8": [4.82, 7.17, 1.87], "Ga9": [4.72, 8.42, 6.19], "Ga12": [1.64, 4.71, 2.49], "Ga14": [6.39, 6.16, 4.85], "Ga15": [2.58, 5.71, -0.23], "Ga17": [7.88, 5.5, 1.01], "Ga22": [0.64, 3.58, 7.61], "Ga23": [3.67, 5.56, 6.79], "Ga26": [1.19, 6.0, 5.51], "Ga30": [4.64, 10.13, 8.97], "Ga32": [7.93, 8.25, 2.28], "Ga36": [2.15, 0.54, 7.94], "Ga39": [4.91, 0.18, 1.37], "Ga41": [3.9, 2.34, 10.16], "O43": [4.09, 1.96, 1.23], "O46": [2.4, 10.54, 6.09], "O54": [6.45, 5.75, 8.96], "O55": [3.06, 5.89, 5.03], "O56": [3.7, -0.46, 10.68], "O58": [2.6, 3.65, 10.02], "O60": [1.48, 7.03, 9.77], "O64": [3.39, 4.53, 2.16], "O70": [9.29, 6.25, 10.61], "O72": [4.73, 9.05, 2.13], "O73": [5.41, 6.69, 6.34], "O74": [4.22, 6.51, 0.23], "O79": [10.72, 3.69, 9.3], "O81": [1.68, 4.9, 6.95], "O83": [5.03, 6.43, 3.65], "O84": [2.99, 2.83, 5.06], "O86": [1.12, 5.18, 0.77], "O87": [1.86, 9.68, 1.7], "O89": [3.69, 1.22, 8.69], "O92": [6.8, 6.94, 1.47], "O95": [3.63, 8.19, 4.74], "O97": [3.01, 7.12, 2.81], "O99": [10.03, 3.15, 6.32], "O100": [3.89, 8.94, 7.72], "B105": [3.66, 6.85, 4.09]}}, {"charge": "−1", "unpaired_electrons": 1, "carriers": "some spread over the cell", "bonds_of_the_added_B": "O at 1.46, O at 1.47, O at 1.48, O at 1.50 Å", "atoms_with_most_spin": [{"atom": "Ga14", "spin": 0.02, "from_the_added_atom_angstrom": 2.9, "bonds": "O at 1.84, O at 1.86, O at 1.86, O at 1.90 Å"}], "unpaired_electrons_tried_in_either_method": [1], "starts": {"HSE06": 2, "r²SCAN": 19}, "largest_force_ev_per_angstrom": 0.018, "relaxed_positions_of_atoms_that_moved_over_0.15_angstrom": {"Ga8": [4.83, 7.17, 1.88], "Ga9": [4.73, 8.42, 6.19], "Ga12": [1.65, 4.71, 2.49], "Ga14": [6.39, 6.16, 4.87], "Ga15": [2.58, 5.71, -0.24], "Ga17": [7.88, 5.5, 1.01], "Ga22": [0.65, 3.58, 7.61], "Ga23": [3.67, 5.56, 6.8], "Ga26": [1.19, 6.0, 5.52], "Ga30": [4.65, 10.13, 8.98], "Ga32": [7.93, 8.24, 2.28], "Ga36": [2.16, 0.54, 7.94], "Ga39": [4.91, 0.18, 1.37], "Ga41": [3.9, 2.34, 10.16], "O43": [4.08, 1.95, 1.23], "O46": [2.41, 10.54, 6.09], "O54": [6.45, 5.75, 8.97], "O55": [3.07, 5.88, 5.03], "O56": [3.7, -0.47, 10.68], "O58": [2.6, 3.66, 10.01], "O60": [1.48, 7.03, 9.77], "O64": [3.4, 4.52, 2.17], "O68": [5.78, 8.61, 9.72], "O70": [9.29, 6.25, 10.61], "O72": [4.73, 9.05, 2.13], "O73": [5.41, 6.7, 6.35], "O74": [4.22, 6.51, 0.23], "O79": [10.73, 3.68, 9.3], "O81": [1.69, 4.91, 6.96], "O83": [5.04, 6.43, 3.65], "O84": [2.98, 2.83, 5.08], "O86": [1.13, 5.18, 0.77], "O87": [1.87, 9.66, 1.69], "O89": [3.7, 1.21, 8.69], "O92": [6.79, 6.94, 1.48], "O95": [3.64, 8.18, 4.74], "O97": [3.01, 7.11, 2.81], "O99": [10.04, 3.15, 6.31], "O100": [3.89, 8.94, 7.73], "B105": [3.66, 6.85, 4.09]}}]}